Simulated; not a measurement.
{"formula": "BaPd2SnSb", "space_group": "P2_1/m", "property": "Mössbauer parameters", "of": {"nucleus": "119Sn"}, "method": {"name": "r²SCAN", "program": "dft", "known_error": "In our tests its isomer shifts missed 27 measured ones by 0.12 mm/s on average, and its splittings were typically a quarter off, and too large for tin(II)."}, "notes": ["The parameters are for atoms at rest. Velocities are for the γ ray of 23.87 keV. The splitting has the sign of eQVzz, for the excited level's tabulated quadrupole moment Q of −132 mb (Stone, IAEA, INDC(NDS)-0833, 2021).", "The isomer shift is against CaSnO₃ or SnO₂, from the density at the nucleus by a straight line that is fitted to the measured shifts of 27 sites. How well it ranks similar crystals hasn't been tested.", "Spin–orbit coupling is left out, which can move the gradients at and beside Sn and Sb. In our tests it moved some heavy elements' by next to nothing, and Bi's in Bi₂Se₃ by over half."], "values": {"sites": {"Sn": {"isomer_shift_mm_per_s": 1.97, "quadrupole_splitting_mm_per_s": 1.12, "Vzz_1e21_V_per_m2": -13.5, "asymmetry": 0.04, "Vzz_axis": "along c"}}}, "structure": {"cell": {"a": 4.73, "b": 4.713, "c": 10.936, "beta": 90.69}, "sites": [["Ba", "2e", 0.2449, 0.25, 0.243], ["Pd", "2e", 0.2538, 0.25, 0.6275], ["Pd", "2e", 0.7823, 0.25, 0.0008], ["Sn", "2e", 0.7507, 0.25, 0.5001], ["Sb", "2e", 0.2695, 0.25, 0.8777]], "relaxed_in": "r²SCAN", "starting_structure": "a calculated one from the Open Quantum Materials Database"}, "ground_state": {"method": "r²SCAN", "program": "dft", "energy_above_hull_meV_per_atom": 0, "magnetic_order": "none"}, "notes_on_the_results": {"notes": ["By Löwdin's projections, Sn's valence shell holds 1.41 s and 2.66 p electrons, of which the p orbital along the axis of Vzz holds 1.01 electrons, and the two across it 0.83 each on average. These counts move charge from anions to cations, so they compare only between sites with like neighbours, and to about 0.03 electron. In our tests an imbalance of under 0.2 electron followed the gradient poorly. In a few test crystals an s electron was worth about +3.6 mm/s of shift, and a p electron −0.4."]}, "run_times": {"this_property": ["r²SCAN single point with electric field gradients, 2 runs (10 atoms): 26 s (756 k-points) and 50 s (1,620 k-points) on 16 vCPUs (AMD EPYC).", "r²SCAN single point (10 atoms, 384 k-points): 23 s on 16 vCPUs (AMD EPYC).", "Together these used 26 vCPU-minutes."]}}